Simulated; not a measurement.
{"formula": "RbCuVCl6", "space_group": "C2", "property": "relaxed structure and formation energy", "method": {"name": "r²SCAN+U+rVV10 (U = 1 eV on V)", "program": "dft", "known_error": "On oxides and halides with a U in our tests, it missed measured formation enthalpies by 0.03 eV per atom and volumes by 2% on average. Its competing phases and elements may have used any of our builds. Put on one zero, their energies agreed within 0.13 meV per atom in nine of ten, but about one magnetic run in fifty ended in another state."}, "notes": ["A learned potential took the relaxation's first steps, and DFT finished it. No distortion of lower symmetry was looked for, except any that an order of spins or orbitals brings, so the crystal may be unstable against one.", "The hull is built from a list of measured and predicted phases of these elements, in the same method. Most of those were relaxed by a learned potential and then loosely by DFT, which in a few left the potential's cell as it was.", "The energies of the metals with a U, and of O₂, F₂ and Cl₂, each have a shift that is fitted to measured formation enthalpies.", "A label such as Cl1 counts that element's sites, in the structure's order.", "The formation energy is relative to bcc Rb, fcc Cu, V's fitted energy and Cl₂'s fitted energy.", "Our list of phases has no other structure of this formula, so none was compared.", "r²SCAN binds monovalent Cu in halides too weakly against divalent Cu and the metal, by 0.3 to 0.5 eV for each Cu atom in our tests against measurement. So it makes the real CuCl, CuBr and CuI unstable, and halides with less Cu too stable.", "r²SCAN+U+rVV10 can choose the wrong magnetic order, or give one to a crystal that really has none.", "With a U, an order of the d orbitals can distort a crystal far more than it really does."], "caution": "Some of these results are doubtful; see the notes after them.", "structure": {"cell": {"a": 6.554, "b": 10.41, "c": 7.192, "beta": 94.4}, "sites": [["Rb", "2a", 0, 0, 0], ["Cu", "2b", 0, 0.6966, 0.5], ["V", "2b", 0, 0.3517, 0.5], ["Cl", "4c", 0.1237, 0.5338, 0.6917], ["Cl", "4c", 0.1645, 0.2177, 0.717], ["Cl", "4c", 0.1909, 0.8479, 0.667]], "relaxed_in": "r²SCAN+U+rVV10 (U = 1 eV on V)", "before_relaxation": {"source": "a calculated one from the Alexandria database", "space_group": "P312", "cell": {"a": 6.351, "c": 7.364}, "sites": [["Rb", "1a", 0, 0, 0], ["Cu", "1d", "1/3", "2/3", 0.5], ["V", "1f", "2/3", "1/3", 0.5], ["Cl", "6l", 0.3772, 0.0149, 0.6828]]}}, "values": {"formation_energy_eV_per_atom": -1.405, "energy_above_hull_meV_per_atom": 39, "band_gap_eV": 0.9, "gap_is_direct": false, "least_direct_gap_eV": 0.92, "density_g_per_cm3": 2.8, "volume_Å3_per_atom": 27.18, "magnetic_order": "ferrimagnetic", "kind_of_order_is_decided_in_this_method": false, "net_moment_μB_per_formula_unit": 1.0, "dimensions_of_bonding": 3, "is_polar": true, "nearest_neighbours_Å": {"Cu–Cl": 2.29, "V–Cl": 2.3, "Rb–Cl": 3.2}, "neighbours": {"Rb": "8 Cl (6 at 3.20 to 3.28 and 2 at 4.11 Å) [4 more Cl at 4.71 to 4.81 Å]", "Cu": "6 Cl (4 at 2.29 and 2 at 2.80 Å) [CuCl₆ octahedron, uneven bonds, angles 80 to 98°]", "V": "6 Cl (2 at 2.30, 2 at 2.43 and 2 at 2.44 Å) [VCl₆ octahedron, angles 78 to 105°]", "Cl1": "1 Cu at 2.29 Å, 1 V at 2.44 Å (Cu–Cl–V 98°) and 1 Rb at 3.21 Å", "Cl2": "1 V at 2.30 Å, 1 Cu at 2.80 Å (V–Cl–Cu 91°) and 2 Rb at 3.28 and 4.11 Å", "Cl3": "1 Cu at 2.29 Å, 1 V at 2.43 Å (Cu–Cl–V 101°) and 1 Rb at 3.20 Å"}, "shortest_distances_of_other_pairs_Å": {"Cu–V": 3.59}, "lowest_mixture_of_other_formulas": [{"formula": "Rb3V2Cl9", "space_group": "P6_3/mmc", "share_of_atoms": 0.518, "formation_energy_eV_per_atom": -1.888, "structure_is_by_analogy": true}, {"formula": "CuCl2", "space_group": "C2/m", "share_of_atoms": 0.333, "formation_energy_eV_per_atom": -0.73, "structure_is_from": "the Materials Project"}, {"formula": "VCl3", "space_group": "P-1", "share_of_atoms": 0.148, "formation_energy_eV_per_atom": -1.498, "structure_is_from": "the Materials Project"}], "energy_above_that_mixture_meV_per_atom": 39}, "notes_on_the_results": {"notes": ["The lowest orders that were compared lie within 1 meV per magnetic atom of each other, so in this method the crystal would order only below about 10 K, if at all, unless other pairs of spins couple more strongly.", "The crystal's relaxation began in space group P312 with 9 atoms in the primitive cell, and didn't keep that symmetry.", "Through its 6 Cl, Cu shares edges with 3 V. Through its 6 Cl, V shares edges with 3 Cu. That count leaves out Rb.", "The magnetic order is undecided, since the lowest states are too close to rank with confidence.", "The gap depends on the order: in r²SCAN+U+rVV10 and on the same k-points, another state, with opposed spins and no net moment, has a gap that is 0.06 eV wider.", "Occupations of the d shells' natural orbitals, out of 1 for each spin, with U = 1 eV on V: V, majority 0.98 × 2, 0.33, 0.24, 0.17 and minority 0.24, 0.21, 0.11, 0.07, 0.06.", "The electrons with a U may settle in several states, and this is the lowest that a search found in this cell. The orbitals with a U have less symmetry than the starting structure, and the atoms were free to follow.", "The band gap is indirect, from a point near k = (0, 0.36, 0.5) to the zone-boundary point k = (0, 1, 0.5). Both edges of the gap belong to the majority spin. The least direct gap within one spin lies at a point near k = (0, 0.71, 0.5). Here k is in the reciprocal axes of the conventional cell.", "The crystal has moments on Cu, which has no U, and in our tests on such compounds the gap in r²SCAN+U+rVV10 was typically a third of HSE06's."]}, "run_times": {"relaxation_and_ground_state": ["The learned potential PET-OMat, first guess at the structure, which DFT may not use (9 atoms): 6 s on 4 vCPUs (AMD EPYC).", "r²SCAN+U+rVV10 single point (9 atoms, 4×4×4 k-mesh, spin-polarised): 2.5 min on 4 vCPUs (Intel Xeon).", "r²SCAN+U+rVV10 search for the lowest filling of the orbitals, 3 runs (9 atoms, 12 k-points, spin-polarised, light settings): 31 s to 8.0 min each on 4 vCPUs (Intel Xeon), summing to 9.7 min.", "r²SCAN+U+rVV10 single point, 14 runs (9 atoms): from 10 s (3×3×3 k-mesh, spin-polarised, light settings) to 97 s (4×4×4 k-mesh, spin-polarised) on 4 vCPUs (Intel Xeon), summing to 8.7 min.", "r²SCAN+U+rVV10 single point, 11 runs (spin-polarised): from 7 s (18 atoms, 24 k-points, light settings) to 53 s (36 atoms, 16 k-points, light settings) on 16 vCPUs, summing to 5.2 min.", "r²SCAN+U+rVV10 relaxation, 2 runs (9 atoms, spin-polarised, 7 steps): 13 s (81 k-points) and 87 s (180 k-points) on 16 vCPUs.", "r²SCAN+U+rVV10 single point with band energies, 2 runs (9 atoms, 196 k-points, spin-polarised): 31 s (bands at 37 k-points) and 40 s (bands at 167 k-points) on 16 vCPUs (Intel Xeon).", "Together these used 3.5 vCPU-hours."]}}